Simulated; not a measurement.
{"formula": "NaBi2IrO6", "space_group": "P2_1/c", "property": "magnetic ground state among collinear orders", "method": {"name": "r²SCAN", "program": "The DFT code, and the DFT code for spin–orbit coupling, in r²SCAN's locally collinear form", "known_error": "On insulators without a U in our tests, it told rightly whether a magnet has a net moment or is an antiferromagnet in 124 of 135, missed measured ordered moments by 0.4 μB on average, and gave an order to 9 of 22 that really have none. Its competing phases and elements may have used any of our builds. Put on one zero, their energies agreed within 0.13 meV per atom in nine of ten, but about one magnetic run in fifty ended in another state."}, "notes": ["The moments are spins alone, and a site's is that within a sphere whose radius is about 0.4 of its atom's shortest bond. That holds only a third to three quarters of a 4d or 5d ion's spin.", "A label such as O2 counts that element's sites, in the structure's order.", "The values with spin–orbit coupling rest on a further run, with no atom moved and the spins started along c. All the others leave it out.", "The magnetic orders were compared without spin–orbit coupling, which is strong on Ir, and can change which is lowest."], "caution": "Some of these results are doubtful; see the notes after them.", "values": {"magnetic_order": "antiferromagnetic", "kind_of_order_is_decided_in_this_method": true, "net_moment_μB_per_formula_unit": 0.0, "site_moments_μB": {"Ir": [0.7, -0.7], "O2": [0.22, -0.22], "O3": [0.03, -0.03]}, "with_spin_orbit": {"sizes_of_spin_moments_μB": {"Ir": 0.64, "O": {"from": 0.02, "to": 0.21}}}, "without_it_on_the_same_k_points": {"sizes_of_spin_moments_μB": {"Ir": 0.71, "O": {"from": 0.02, "to": 0.22}}}, "list_of_orders": [{"order": "the ground state's order (spins opposed in none of the Ir–Ir pairs at 5.50 Å, all at 5.77 Å and none at 6.16 Å)", "energy_meV_per_magnetic_atom": -62}, {"order": "spins opposed in all of the Ir–Ir pairs at 5.50 Å, all at 5.77 Å and none at 6.16 Å", "energy_meV_per_magnetic_atom": -61}, {"order": "spins opposed in none of the Ir–Ir pairs at 5.50 Å, half at 5.77 Å and none at 6.16 Å", "energy_meV_per_magnetic_atom": -34}, {"order": "spins opposed in none of the Ir–Ir pairs at 5.50 Å, half at 5.77 Å and all at 6.16 Å", "energy_meV_per_magnetic_atom": -34}, {"order": "parallel spins", "energy_meV_per_magnetic_atom": 0}]}, "structure": {"cell": {"a": 5.5, "b": 6.154, "c": 9.792, "beta": 124.6}, "sites": [["Na", "2a", 0, 0, 0], ["Bi", "4e", 0.2214, 0.0676, 0.7227], ["Ir", "2d", 0.5, 0, 0.5], ["O", "4e", 0.1618, 0.1564, 0.4817], ["O", "4e", 0.2461, 0.7523, 0.416], ["O", "4e", 0.3933, 0.0758, 0.2734]], "relaxed_in": "r²SCAN", "starting_structure": "a calculated one from the Open Quantum Materials Database"}, "ground_state": {"method": "r²SCAN", "program": "The DFT code, and the DFT code for spin–orbit coupling, in r²SCAN's locally collinear form", "energy_above_hull_meV_per_atom": 0}, "notes_on_the_results": {"notes": ["By their coarse meshes of k-points, the list's energies can be several meV off.", "Spins are parallel out to 5.50 Å, and opposed in all of the Ir–Ir pairs at 5.75 Å and in all at 5.78 Å. The spins form alternating (001) layers, 4.0 Å apart.", "This is the lowest state found from nine collinear starts. The list's distances and energies, per Ir, are from rougher runs with fewer k-points, on the structure relaxed from parallel spins. With the two compared states relaxed and with the full k-points, this state lies 64 meV per Ir below parallel spins. The list leaves out further states, from −33 up. In the list, the state at 0 is a metal.", "Without a U, the gap in r²SCAN of a compound with moments on an open d shell can be several times too narrow.", "The two runs' gaps are 0.43 eV with the coupling and 0.54 eV without it. The gap with the coupling is given as it stands, so its difference from the ground state's own gap includes the change of PAW data. The spins' common axis was held where it started, and another may be lower in energy.", "With spin–orbit coupling, Ir's spin density can point many ways within each atom, and r²SCAN has no unique form for that. The run with it takes the locally collinear form, which follows the spin's direction at each point. The gap and Ir's spin can depend strongly on that choice, and on the code. The projected form, which is the DFT code's default and takes only the spin along one axis, tends to give narrower gaps, and the multicollinear form wider ones. None is known to be the most accurate.", "The integral of the spin density's size, whatever its direction, is 1.68 μB per formula unit with the coupling and 1.82 without it."]}}